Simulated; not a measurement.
{"formula": "SrLaGe", "space_group": "Pnma", "property": "Bader charges", "method": {"name": "r²SCAN, with Bader's analysis of the density", "program": "our DFT code", "known_error": "In our tests on over 100 crystals, our DFT code's and VASP's mean charges of an element differed by 0.01 e in the median, and by about 0.3 e at most, in perchlorates, where our DFT code's match a calculation with all the electrons."}, "notes": ["A Bader charge is not an oxidation state: in a salt it's usually smaller, and in an alloy it also counts how the atoms share the space.", "Our own script averages the atoms' charges, and gives any maximum of the density on a bond between two like atoms of a non-metal or metalloid to those atoms.", "Electrons between the atoms, as in an electride, count as an atom's unless the density has a maximum there.", "The remaining notes are on the crystal's structure and ground state.", "r²SCAN can give a metal moments that are too large, or that the real one lacks, and can choose the wrong order."], "values": {"mean_charges_e": {"Sr": 1.25, "La": 0.91, "Ge": -2.17}, "mean_basin_volumes_Å3": {"Sr": 22.9, "La": 30.3, "Ge": 44.1}}, "structure": {"cell": {"a": 8.261, "b": 4.884, "c": 9.642}, "sites": [["Sr", "4c", 0.0344, 0.25, 0.1745], ["La", "4c", 0.14, 0.25, 0.5645], ["Ge", "4c", 0.2531, 0.25, 0.8764]], "relaxed_in": "r²SCAN", "starting_structure": "a calculated one from the Alexandria database"}, "ground_state": {"method": "r²SCAN", "program": "our DFT code", "energy_above_hull_meV_per_atom": 87, "magnetic_order": "ferromagnetic"}, "run_times": {"this_property": ["Our DFT code, r²SCAN single point with Bader charges (12 atoms, 216 k-points, spin-polarised): 68 s on 16 vCPUs (Intel Xeon)."]}}